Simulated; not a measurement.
{"formula": "YCo4B", "space_group": "P6/mmm", "property": "shifts of the vibrations at Γ with pressure", "method": {"name": "harmonic modes at Γ, from force constants by displacements in r²SCAN, in cells with 2% less and more volume, with the shape and atoms relaxed, in the same magnetic order", "program": "The DFT code, with our own scripts for the modes and their slopes", "known_error": "In our only test on a metal, Sb, the slope was nearly twice the measured one, while in 14 insulators without moments, half of 62 measured slopes, all under 10 cm⁻¹ per GPa, were met within 0.4."}, "notes": ["A Grüneisen parameter is −d ln ν/d ln V, and a slope is that times the frequency over the bulk modulus, both at zero pressure and 0 K.", "In our tests, two codes' Grüneisen parameters differed by up to 0.15 for lines above 170 cm⁻¹, and mostly by up to 0.4 for those from 90 to 150, and none under 90 was compared. For a line near 90 cm⁻¹ that pressure softens fast, they were −5.9 and −4.4.", "In our tests on 20 non-magnetic metals in r²SCAN, 1.5 times the k-points along each axis changed the highest line's Grüneisen parameter by 3% or less in 18, and by 10 and 14% in the other two.", "The magnetic order lowers the symmetry, and so splits some lines. Their means are given.", "The k-points can move a metal's low modes far: in our tests a denser mesh raised one by half in one metal, and made a large imaginary one real in another.", "The remaining notes are on the crystal's structure and ground state.", "r²SCAN puts the magnetic metals Cr, Fe and Co too low in energy beside many of their compounds, so one that has been made can seem unstable, most of all where that element is among its competing phases.", "r²SCAN can give a metal moments that are too large, or that the real one lacks, and can choose the wrong order."], "caution": "Some of these results are doubtful; see the notes after them.", "values": {"highest_mode_slope_cm-1_per_GPa": 5.8, "highest_mode_gruneisen_parameter": 1.54, "least_gruneisen_parameter_of_modes_from_50_cm-1": 0.0, "modes": [{"frequency_cm-1": 113, "symmetry": "A2u", "allowed_in": "infrared", "gruneisen_parameter": 1.8, "slope_cm-1_per_GPa": 1.2, "kinetic_energy_and_motion": "Y 74%, Co 25%"}, {"frequency_cm-1": 117, "symmetry": "E1u", "allowed_in": "infrared", "gruneisen_parameter": 1.5, "slope_cm-1_per_GPa": 1.1, "kinetic_energy_and_motion": "Y 74%, Co 26%"}, {"frequency_cm-1": 142, "symmetry": "E2g", "allowed_in": "Raman", "gruneisen_parameter": 0.0, "slope_cm-1_per_GPa": 0.0, "kinetic_energy_and_motion": "Co 98%"}, {"frequency_cm-1": 155, "symmetry": "E1g", "allowed_in": "Raman", "gruneisen_parameter": 1.2, "slope_cm-1_per_GPa": 1.1, "kinetic_energy_and_motion": "Co 100%"}, {"frequency_cm-1": 162, "symmetry": "E1u", "allowed_in": "infrared", "gruneisen_parameter": 1.9, "slope_cm-1_per_GPa": 1.9, "kinetic_energy_and_motion": "Y 60%, Co 38%"}, {"frequency_cm-1": 188, "symmetry": "B1u", "allowed_in": "neither Raman nor infrared", "gruneisen_parameter": 0.48, "slope_cm-1_per_GPa": 0.6, "kinetic_energy_and_motion": "Co 100%"}, {"frequency_cm-1": 190, "symmetry": "E2u", "allowed_in": "neither Raman nor infrared", "gruneisen_parameter": 1.99, "slope_cm-1_per_GPa": 2.3, "kinetic_energy_and_motion": "Co 100%"}, {"frequency_cm-1": 196, "symmetry": "B2g", "allowed_in": "neither Raman nor infrared", "gruneisen_parameter": 0.39, "slope_cm-1_per_GPa": 0.5, "kinetic_energy_and_motion": "Co 100%"}, {"frequency_cm-1": 198, "symmetry": "A2u", "allowed_in": "infrared", "gruneisen_parameter": 0.97, "slope_cm-1_per_GPa": 1.2, "kinetic_energy_and_motion": "Y 97%"}, {"frequency_cm-1": 206, "symmetry": "E1u", "allowed_in": "infrared", "gruneisen_parameter": 0.93, "slope_cm-1_per_GPa": 1.2, "kinetic_energy_and_motion": "Co 76%, Y 24%"}, {"frequency_cm-1": 207, "symmetry": "B1g", "allowed_in": "neither Raman nor infrared", "gruneisen_parameter": 1.79, "slope_cm-1_per_GPa": 2.3, "kinetic_energy_and_motion": "Co 99%"}, {"frequency_cm-1": 217, "symmetry": "E2g", "allowed_in": "Raman", "gruneisen_parameter": 1.76, "slope_cm-1_per_GPa": 2.3, "kinetic_energy_and_motion": "Co 99%"}, {"frequency_cm-1": 231, "symmetry": "E1g", "allowed_in": "Raman", "gruneisen_parameter": 1.67, "slope_cm-1_per_GPa": 2.4, "kinetic_energy_and_motion": "Co 100%"}, {"frequency_cm-1": 236, "symmetry": "E1u", "allowed_in": "infrared", "gruneisen_parameter": 1.51, "slope_cm-1_per_GPa": 2.2, "kinetic_energy_and_motion": "Co 82%, Y 15%"}, {"frequency_cm-1": 236, "symmetry": "A1g", "allowed_in": "Raman", "gruneisen_parameter": 1.81, "slope_cm-1_per_GPa": 2.6, "kinetic_energy_and_motion": "Co 100%"}, {"frequency_cm-1": 269, "symmetry": "A2u", "allowed_in": "infrared", "gruneisen_parameter": 2.6, "slope_cm-1_per_GPa": 4.3, "kinetic_energy_and_motion": "Co 98%"}, {"frequency_cm-1": 300, "symmetry": "B1g", "allowed_in": "neither Raman nor infrared", "gruneisen_parameter": 1.94, "slope_cm-1_per_GPa": 3.6, "kinetic_energy_and_motion": "Co 92%"}, {"frequency_cm-1": 334, "symmetry": "B2u", "allowed_in": "neither Raman nor infrared", "gruneisen_parameter": 1.94, "slope_cm-1_per_GPa": 4.0, "kinetic_energy_and_motion": "Co 100%"}, {"frequency_cm-1": 460, "symmetry": "E1u", "allowed_in": "infrared", "gruneisen_parameter": 1.47, "slope_cm-1_per_GPa": 4.1, "kinetic_energy_and_motion": "B 91%; stretches Co–B"}, {"frequency_cm-1": 502, "symmetry": "E2g", "allowed_in": "Raman", "gruneisen_parameter": 1.37, "slope_cm-1_per_GPa": 4.2, "kinetic_energy_and_motion": "B 97%; stretches Co–B"}, {"frequency_cm-1": 591, "symmetry": "A2u", "allowed_in": "infrared", "gruneisen_parameter": 1.8, "slope_cm-1_per_GPa": 6.5, "kinetic_energy_and_motion": "B 96%; stretches Co–B"}, {"frequency_cm-1": 618, "symmetry": "B1g", "allowed_in": "neither Raman nor infrared", "gruneisen_parameter": 1.54, "slope_cm-1_per_GPa": 5.8, "kinetic_energy_and_motion": "B 91%; stretches Co–B"}], "bulk_modulus_GPa": 164, "percent_change_of_axes_for_1_percent_of_volume": {"a": 0.37, "c": 0.26}}, "structure": {"cell": {"a": 5.023, "c": 6.759}, "sites": [["Y", "1a", 0, 0, 0], ["Y", "1b", 0, 0, 0.5], ["Co", "2c", "1/3", "2/3", 0], ["Co", "6i", 0.5, 0, 0.2859], ["B", "2d", "1/3", "2/3", 0.5]], "relaxed_in": "r²SCAN", "starting_structure": "a measured one from the Crystallography Open Database"}, "ground_state": {"method": "r²SCAN", "program": "dft", "energy_above_hull_meV_per_atom": 57, "magnetic_order": "ferromagnetic", "kind_of_order_is_decided_in_this_method": false}, "notes_on_the_results": {"notes": ["If it's really a metal, free electrons largely hide the infrared lines.", "A separate calculation of its harmonic spectrum, by frozen waves, found no imaginary mode at its own wavevectors.", "The remaining notes are on the crystal's structure and ground state.", "The magnetic order is undecided, since no other order was obtained on this structure.", "A distortion to a lower symmetry strains the crystal by up to 1.4% and shifts atoms by up to 0.03 Å, which is averaged out in the structure that is given."]}, "run_times": {"this_property": ["r²SCAN relaxation in a fixed cell, 6 runs (12 atoms, 576 k-points, spin-polarised): from 30 s (2 steps) to 72 s (4 steps) on 16 vCPUs (AMD EPYC), summing to 4.5 min.", "r²SCAN finite-difference Γ-point phonons with their ground state, 3 runs (12 atoms, 576 k-points, spin-polarised): 22 to 27 min each on 16 vCPUs (AMD EPYC), summing to 76 min.", "Together these used 22 vCPU-hours."]}}